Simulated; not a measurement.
{"formula": "AgSn2Se4", "space_group": "I-4", "property": "plasma frequency and Fermi velocity", "method": {"name": "r²SCAN+rVV10", "program": "The DFT code and BoltzTraP2 26.3.1", "known_error": "In our tests on 28 metals, its plasma frequencies missed the measured ones by 13% in the median and were mostly too high, most of all in the magnets Fe and FeSn, at 1.7 and 2.6 times the measured."}, "notes": ["BoltzTraP2 interpolated the bands from 456 irreducible k-points. The sums over the Fermi surface are at 300 K, without spin–orbit coupling. The plasma frequency is Drude's, unscreened. All electrons are taken to have one mean free path λ, which isn't calculated. Correlations that make electrons heavier are left out."], "structure": {"cell": {"a": 5.789, "c": 11.69}, "sites": [["Ag", "2a", 0, 0, 0], ["Sn", "2b", 0, 0, 0.5], ["Sn", "2c", 0, 0.5, 0.25], ["Se", "8g", 0.2, 0.2845, 0.6347]], "relaxed_in": "r²SCAN+rVV10", "starting_structure": "a calculated one from the Alexandria database"}, "values": {"plasma_frequency_eV": 2.42, "rms_fermi_velocity_1e5_m_per_s": 4.26, "resistivity_times_mean_free_path_1e-16_ohm_m2": 37.4, "lowest_plasma_frequency_eV": 0.62, "highest_plasma_frequency_eV": 2.94, "resistivity_times_mean_free_path_along_best_axis_1e-16_ohm_m2": 25.7, "resistivity_times_mean_free_path_along_worst_axis_1e-16_ohm_m2": 419}, "ground_state": {"method": "r²SCAN+rVV10", "program": "dft", "energy_above_hull_meV_per_atom": 108, "magnetic_order": "none"}, "notes_on_the_results": {"notes": ["The plasma frequency is 2.94 eV in the ab plane and 0.62 along c, with a root mean square of 2.42. On their own k-mesh, these sums have 0.35 states per eV and atom at the Fermi level.", "The resistivity times λ is 25.7 × 10⁻¹⁶ Ω m² in the ab plane and 419 along c, with a harmonic mean of 37.4."]}, "run_times": {"this_property": ["r²SCAN+rVV10 single point with band energies, 5 runs (7 atoms, 245 k-points): from 7 s (bands at 67 k-points) to 42 s (bands at 320 k-points) on 16 vCPUs, summing to 89 s.", "BoltzTraP2, band interpolation and Boltzmann transport, 3 runs (7 atoms, 1 band): from 3 s (67 irreducible k-points) to 3 s (456 irreducible k-points) on 4 vCPUs (AMD EPYC), summing to 9 s.", "Together these used 24 vCPU-minutes."]}}